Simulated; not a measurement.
{"formula": "Ti2Pt4Zn3", "space_group": "C2/m", "property": "Bader charges", "method": {"name": "r²SCAN, with Bader's analysis of the density", "program": "our DFT code", "known_error": "In our tests on over 100 crystals, our DFT code's and VASP's mean charges of an element differed by 0.01 e in the median, and by about 0.3 e at most, in perchlorates, where our DFT code's match a calculation with all the electrons."}, "notes": ["Sites are numbered by element in the order of the structure's list, and are given only where an element's atoms differ by 0.05 e or more.", "A Bader charge is not an oxidation state: in a salt it's usually smaller, and in an alloy it also counts how the atoms share the space.", "Our own script averages the atoms' charges, and gives any maximum of the density on a bond between two like atoms of a non-metal or metalloid to those atoms.", "Electrons between the atoms, as in an electride, count as an atom's unless the density has a maximum there.", "The values leave out spin–orbit coupling."], "values": {"mean_charges_e": {"Ti": 1.58, "Pt": -1.06, "Zn": 0.36}, "charges_of_unlike_sites_e": {"Pt1": -1.11, "Pt2": -1.0, "Zn1": 0.45, "Zn2": 0.31}, "mean_basin_volumes_Å3": {"Ti": 9.3, "Pt": 19.7, "Zn": 11.6}}, "structure": {"cell": {"a": 8.43, "b": 3.928, "c": 8.3, "beta": 106.05}, "sites": [["Ti", "4i", 0.3232, 0, 0.7796], ["Pt", "4i", 0.0211, 0, 0.3296], ["Pt", "4i", 0.3388, 0, 0.1098], ["Zn", "2a", 0, 0, 0], ["Zn", "4i", 0.3448, 0, 0.4442]], "relaxed_in": "r²SCAN", "starting_structure": "a calculated one from the Alexandria database"}, "ground_state": {"method": "r²SCAN", "program": "our DFT code", "energy_above_hull_meV_per_atom": 36, "magnetic_order": "none"}, "run_times": {"this_property": ["Our DFT code, r²SCAN single point with Bader charges (9 atoms, 675 k-points): 16 s on 16 vCPUs (AMD EPYC)."]}}